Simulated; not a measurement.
{"formula": "Na2BeB2O5", "space_group": "C2/c", "property": "point defect", "of": {"defect": "Ce on Na's site"}, "method": {"name": "DD-RSH-CAM supercell at one k-point, with the atoms held where r²SCAN left them after a search in PBEsol, and corrected for its size", "program": "VASP 6.6.1, with our DFT code for the band gap and the permittivities, and pydefect 0.10.1 for the correction", "known_error": "Levels of a 4f shell weren't checked against measurement, but in r²SCAN Eu's lay 1.1 and 2.9 eV nearer the valence band, in two crystals, than an empirical model of spectra puts them."}, "notes": ["Charges from +3 to −3 were calculated, in a supercell of 80 atoms whose images lie 9.7 Å apart. There, at one mean-value k-point, away from Γ, VASP relaxed 31 defect structures with PBEsol, and then, with r²SCAN, the best at each charge that the defect held. A relaxation stops, often at its first step in the second functional, once it is predicted to gain under 4 meV more in the first or 8 meV in the second, and that gain is counted. One that runs out of steps may have up to 50 meV left. The size correction (after Kumagai and Oba) uses a static permittivity of 4.6 to 6.1 by axis.", "Where Ce has a partly filled d or f shell, its levels are less sure, since its structures and spins come from semilocal functionals, and a hybrid too can misplace such a shell. Spin–orbit coupling is left out, though it is strong in the f shell of Ce.", "Each charge's spin was chosen at a k-point that splits degenerate levels, and in PBEsol unless another came close there, so a higher one may be the true one. Only the nearest neighbours are listed, so longer bonds may be left out.", "The remaining notes are on the crystal's structure and ground state.", "The gap in r²SCAN is typically 20 to 30% too narrow, by our tests."], "caution": "Some of these results are doubtful; see the notes after them.", "values": {"host_band_gap_eV": 9.64, "stable_charges": [3, 2, 1, 0, -1, -2], "transition_levels": [{"charges": "+3/+2", "above_valence_band_eV": 1.61, "below_conduction_band_eV": 8.03}, {"charges": "+2/+1", "above_valence_band_eV": 6.79, "below_conduction_band_eV": 2.85}, {"charges": "+1/0", "above_valence_band_eV": 7.25, "below_conduction_band_eV": 2.39}, {"charges": "0/-1", "above_valence_band_eV": 8.59, "below_conduction_band_eV": 1.05}, {"charges": "-1/-2", "above_valence_band_eV": 8.75, "below_conduction_band_eV": 0.89}]}, "structure": {"cell": {"a": 5.782, "b": 8.143, "c": 8.868, "beta": 100.28}, "sites": [["Na", "8f", 0.0148, 0.1948, 0.0749], ["Be", "4e", 0, 0.7904, 0.25], ["B", "8f", 0.1652, 0.4928, 0.6768], ["O", "4e", 0, 0.4267, 0.25], ["O", "8f", 0.1559, 0.3277, 0.6588], ["O", "8f", 0.1697, 0.0888, 0.8722]], "relaxed_in": "r²SCAN", "starting_structure": "a measured one from the Crystallography Open Database"}, "ground_state": {"method": "r²SCAN", "program": "our DFT code", "energy_above_hull_meV_per_atom": 0, "magnetic_order": "none"}, "notes_on_the_results": {"notes": ["VASP then ran DD-RSH-CAM on seven of the defect's structures and on the perfect cell, with the atoms held. Those are the states that were stable in r²SCAN or might become so, with any other spin that lay lowest in PBEsol but that neither of the two could hold, and the hybrid hasn't tested any other charge. The valence-band top is the perfect cell's highest level, moved by r²SCAN's step from its k-point to the true top, and the gap of 9.6 eV is DD-RSH-CAM's by our DFT code. DD-RSH-CAM's share of exact exchange falls from 100% at short range to 42% at long range, which is the inverse of the crystal's electronic permittivity, and is half way between at 0.3 Å.", "As the Fermi level rises through the gap, the defect's charge goes from +3 to +2, then +1, then 0, then −1, then −2. (+3/+2) lies 1.61 eV above the valence-band top and 8.03 eV below the conduction-band bottom. (+2/+1) lies 6.79 eV above the valence-band top and 2.85 eV below the conduction-band bottom. (+1/0) lies 7.25 eV above the valence-band top and 2.39 eV below the conduction-band bottom. (0/−1) lies 8.59 eV above the valence-band top and 1.05 eV below the conduction-band bottom. (−1/−2) lies 8.75 eV above the valence-band top and 0.89 eV below the conduction-band bottom.", "Counting from the valence-band top, the study from r²SCAN's energies, in HSE06's gap of 6.8 eV, has (+3/+2) at 0.65 eV; (+2/+1) at 4.50 eV; (+1/0) at 4.98 eV; (0/−1) at 6.27 eV; (−1/−2) at 6.50 eV. That puts (+3/+2) 6.11 eV, (+2/+1) 2.26 eV, (+1/0) 1.78 eV, (0/−1) 0.49 eV and (−1/−2) 0.26 eV below HSE06's conduction-band bottom.", "At a charge of +3, it has 7 O at 2.25 to 2.43 Å and 2 B at 2.78 to 2.84 Å, where Na had 7 O at 2.31 to 2.76 Å and 2 B at 2.80 Å. At a charge of +2, with one unpaired electron and 99% of the atoms' spin on one Ce, it has 7 O at 2.34 to 2.57 Å and 2 B at 2.80 to 2.92 Å, where Na had 7 O at 2.31 to 2.76 Å and 2 B at 2.80 Å. At a charge of +1, with two unpaired electrons and 84% of the atoms' spin on one Ce, it has 7 O at 2.39 to 2.57 Å and 3 B at 2.71 to 2.94 Å, where Na had 7 O at 2.31 to 2.76 Å and 2 B at 2.80 Å. At a charge of 0, with one unpaired electron and 99% of the atoms' spin on one Ce, it has 7 O at 2.28 to 2.70 Å and 2 B at 2.56 to 2.92 Å, where Na had 7 O at 2.31 to 2.76 Å and 2 B at 2.80 Å, and 2 B atoms have moved 0.6 to 0.7 Å off their sites. At a charge of −1, with two unpaired electrons and 80% of the atoms' spin on one Ce, it has 7 O at 2.37 to 2.66 Å and 3 B at 2.65 to 2.92 Å, where Na had 7 O at 2.31 to 2.76 Å and 2 B at 2.80 Å, and 2 B atoms have moved 0.7 to 0.8 Å off their sites.", "At a charge of +3, DD-RSH-CAM leaves a force of 1.1 eV/Å, net of any in the perfect cell, on an atom, so that state might gain up to some tenths of an eV by relaxing.", "The charge −1 is stable by only 0.08 eV, which is within this method's error, so it may not be stable at all. In the study in r²SCAN, the last hole at a charge of +3 is bound hardly more deeply, if at all, than one that traps itself in the perfect crystal, which gains 1.08 eV with its self-interaction avoided. So it may belong or pass to the host, and that charge may not be stable. In the study in r²SCAN, the last electron at a charge of −1 and −2 is bound hardly more deeply, if at all, than one that traps itself in the perfect crystal, which gains 0.39 eV with its self-interaction avoided. So it may belong or pass to the host, and those charges may not be stable. In our tests on nine oxides of Zn, Cd or main-group metals, DD-RSH-CAM's gap was always wider than the measured one, by 0.7 eV on average. So this gap may be too wide, and levels may lie nearer one edge or both than is given."]}, "run_times": {"this_property": ["Our DFT code, r²SCAN DFPT permittivity and Born charges with their ground state (20 atoms, 42 k-points, further k-points of its own for the field's response): 11 s on 16 vCPUs (AMD EPYC).", "Our DFT code, RPA@r²SCAN dielectric matrix at one q-point with its ground state (20 atoms, 3 k-points, 857 empty bands, 150 eV screening cutoff): 12 s on 16 vCPUs (Intel Xeon).", "Our DFT code, DD-RSH-CAM single point (20 atoms, 30 k-points): 29 s on 16 vCPUs (Intel Xeon).", "Our DFT code, DD-RSH-CAM's screened stand-in single point with band energies (20 atoms, 30 k-points, bands at 2 k-points): 47 s on 16 vCPUs (Intel Xeon).", "Our DFT code, r²SCAN single point (20 atoms, 42 k-points): 16 s on 4 vCPUs (Intel Xeon).", "Our DFT code, HSE06 single point with band energies (20 atoms, 30 k-points, bands at 2 k-points): 78 s on 16 vCPUs (Intel Xeon).", "Our DFT code, r²SCAN single point with band energies (20 atoms, 108 k-points, bands at 4 k-points): 22 s on 4 vCPUs (Intel Xeon).", "Our DFT code, r²SCAN DFPT Γ-point phonons, permittivity and Born charges with their ground state (20 atoms, 42 k-points, further k-points of its own for the field's response): 41 s on 16 vCPUs (Intel Xeon).", "pydefect, finite-size charge corrections, 39 runs: 2 to 4 s each on 4 vCPUs, summing to 89 s.", "Its runs, timed or not, include those on the perfect crystal, and the semilocal search for the defect's structures."]}}